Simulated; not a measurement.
{"formula": "BeSiAsP", "space_group": "Cc", "property": "band gap", "method": {"name": "HSE06, without phonons or spin–orbit coupling, but for the values that name the coupling", "program": "dft", "known_error": "In our tests on 150 semiconductors to which it gave 1 to 4 eV, HSE06 missed the measured gap by 0.3 eV on average, and was up to about 1 eV too narrow in ionic ones."}, "notes": ["In our tests on 16 gaps under 4 eV, HSE06 with the coupling was 0.2 eV narrower than measured on average, and it can be 1 eV narrower in an ionic crystal."], "structure": {"cell": {"a": 7.389, "b": 7.39, "c": 6.372, "beta": 125.22}, "sites": [["Be", "4a", 0, 0.133, 0], ["Si", "4a", 0.0134, 0.3807, 0.4999], ["As", "4a", 0.124, 0.1164, 0.7501], ["P", "4a", 0.1392, 0.3685, 0.2499]], "relaxed_in": "r²SCAN", "starting_structure": "a calculated one from the Open Quantum Materials Database"}, "values": {"band_gap_eV": 1.71, "gap_type": "direct", "valence_top_at": "Γ", "conduction_bottom_at": "Γ", "least_direct_gap_eV": 1.71, "band_gap_with_spin_orbit_eV": 1.66}, "ground_state": {"method": "r²SCAN", "program": "dft", "energy_above_hull_meV_per_atom": 4, "band_gap_eV": 1.35, "magnetic_order": "none"}, "notes_on_the_results": {"notes": ["The gap with spin–orbit coupling is HSE06's, less the 0.05 eV that the coupling takes from the gap in r²SCAN on this structure."]}, "run_times": {"this_property": ["HSE06 single point with band energies, 2 runs (8 atoms, 5×5×5 k-mesh): 34 s (bands at 1 k-point) and 76 s (bands at 2 k-points) on 16 vCPUs (AMD EPYC).", "r²SCAN+SOC single point with band energies (8 atoms, 75 k-points, with a search for the band edges): 43 s on 16 vCPUs (AMD EPYC).", "Together these used 41 vCPU-minutes.", "Of these, the runs added for a study of the band edges with spin–orbit coupling used 11 vCPU-minutes."]}}